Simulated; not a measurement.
{"formula": "SrRhF5", "space_group": "C2/c", "property": "relaxed structure and formation energy", "method": {"name": "r²SCAN", "program": "dft", "known_error": "On oxides and halides in our tests, it missed measured formation enthalpies by 0.07 eV per atom and volumes by 1% on average. Its competing phases and elements may have used any of our builds. Put on one zero, their energies agreed within 0.13 meV per atom in nine of ten, but about one magnetic run in fifty ended in another state."}, "notes": ["The hull is built from a list of measured and predicted phases of these elements, in the same method. Most of those were relaxed by a learned potential and then loosely by DFT, which in a few left the potential's cell as it was.", "In our tests the cohesive energies of 22 transition metals missed by 0.4 eV per atom on average, and a compound carries its elements' errors in proportion.", "A label such as F1 counts that element's sites, in the structure's order.", "The formation energy is relative to fcc Sr (ferromagnetic in r²SCAN, unlike the real metal; the moments lower that metal by about 8 meV per Sr atom), fcc Rh and F₂ molecules.", "In our tests on compounds of Rh, Ir, Pd, Pt or Au with oxygen or a halogen, the gap in r²SCAN was typically 30 to 50% narrower than HSE06's, which may itself be too wide."], "structure": {"cell": {"a": 9.442, "b": 6.84, "c": 7.778, "beta": 114.43}, "sites": [["Sr", "4e", 0, 0.4547, 0.25], ["Rh", "4a", 0, 0, 0], ["F", "4e", 0, 0.0783, 0.25], ["F", "8f", 0.0134, 0.2869, 0.9717], ["F", "8f", 0.2267, 0.0245, 0.6172]], "relaxed_in": "r²SCAN", "before_relaxation": {"source": "a calculated one from the Alexandria database", "space_group": "C2/c", "cell": {"a": 9.354, "b": 6.918, "c": 7.877, "beta": 112.09}, "sites": [["Sr", "4e", 0, 0.4567, 0.25], ["Rh", "4a", 0, 0, 0], ["F", "4e", 0, 0.0797, 0.25], ["F", "8f", 0.0136, 0.2882, 0.9722], ["F", "8f", 0.2282, 0.0251, 0.6097]]}}, "values": {"formation_energy_eV_per_atom": -2.819, "energy_above_hull_meV_per_atom": 48, "cohesive_energy_eV_per_atom": 4.48, "band_gap_eV": 1.13, "gap_is_direct": true, "least_direct_gap_eV": 1.13, "density_g_per_cm3": 4.15, "volume_Å3_per_atom": 16.34, "magnetic_order": "none", "dimensions_of_bonding": 3, "is_polar": false, "nearest_neighbours_Å": {"Rh–F": 1.96, "Sr–F": 2.35}, "neighbours": {"Sr": "7 F at 2.35 to 2.57 Å [distorted SrF₇ pentagonal bipyramid]", "Rh": "6 F (2 at 1.96, 2 at 1.98 and 2 at 2.02 Å) [RhF₆ octahedron, angles 83 to 97°]", "F1": "2 Rh at 2.02 Å (149° apart) and 1 Sr at 2.57 Å", "F2": "1 Rh at 1.98 Å and 2 Sr at 2.44 and 2.50 Å", "F3": "1 Rh at 1.96 Å and 1 Sr at 2.35 Å"}, "shortest_distances_of_other_pairs_Å": {"Sr–Rh": 3.67, "Rh–Rh": 3.89, "Sr–Sr": 3.94}, "lowest_mixture_of_other_formulas": [{"formula": "Sr2RhF7", "space_group": "P2_1/c", "share_of_atoms": 0.714, "formation_energy_eV_per_atom": -3.289, "structure_is_from": "the Materials Project"}, {"formula": "RhF3", "space_group": "R-3c", "share_of_atoms": 0.286, "formation_energy_eV_per_atom": -1.811, "structure_is_from": "the Materials Project"}], "energy_above_that_mixture_meV_per_atom": 48}, "notes_on_the_results": {"notes": ["DFT reaches this structure both by itself and after a learned potential has taken the relaxation's first steps. No distortion of lower symmetry was looked for, except any that an order of spins or orbitals brings, so the crystal may be unstable against one.", "Through its 7 F, Sr shares edges with 2 Sr and 2 Rh, and corners with 4 Rh. Through its 6 F, Rh shares edges with 2 Sr, and corners with 4 Sr and 2 Rh (Rh–F–Rh 149°).", "Another structure of this formula, one built by analogy with a form of SrFeF₅, in space group P2_1/c, lies 46 meV per atom below the crystal. That structure has a formation energy of −2.865 eV per atom and 13.5 Å³ per atom, and is listed with 56 atoms in its primitive cell. On its own mesh of k-points, that structure's gap is 1.9 eV in r²SCAN.", "No moments survive from a start with parallel spins.", "The band gap is direct, at the zone-boundary point k = (1, 0, 0). Here k is in the reciprocal axes of the conventional cell."]}, "run_times": {"relaxation_and_ground_state": ["The learned potential PET-MAD, first guess at the structure, which DFT may not use (14 atoms): 19 s on 4 vCPUs (AMD EPYC).", "r²SCAN single point, 2 runs (14 atoms, 45 k-points, spin-polarised): 14 to 16 s each on 4 vCPUs (AMD EPYC).", "r²SCAN single point (14 atoms, 196 k-points): 10 s on 16 vCPUs (AMD EPYC).", "r²SCAN relaxation (14 atoms, 45 k-points, 7 steps): 12 s on 16 vCPUs (AMD EPYC).", "r²SCAN relaxation (14 atoms, 30 k-points, 5 steps): 12 s on 4 vCPUs (AMD EPYC).", "r²SCAN single point with band energies (14 atoms, 45 k-points, bands at 107 k-points): 10 s on 16 vCPUs (AMD EPYC).", "r²SCAN single point with band energies (14 atoms, 45 k-points, bands at 54 k-points): 16 s on 4 vCPUs (AMD EPYC).", "Together these used 14 vCPU-minutes."]}}